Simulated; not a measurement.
{"formula": "CaCu3Ni4O12", "space_group": "Im-3", "property": "band gap", "method": {"name": "HSE06, without phonons or spin–orbit coupling", "program": "dft", "known_error": "In our tests HSE06 and r²SCAN disagreed on which magnets are half-metals, as on Co₂MnSi and Co₂FeSi, and we have no test of one spin's gap against measurement."}, "notes": ["HSE06 exaggerates a metal's splitting of the spins, and can make a half-metal of one that really has no such gap, or no moments.", "The calculation keeps the crystal's symmetry, so it could miss a gap that needs orbitals or charges to order, or atoms to pair.", "The remaining notes are on the crystal's structure and ground state.", "r²SCAN binds monovalent Cu in oxides too weakly against divalent Cu and the metal, by about 0.1 eV for each Cu atom in our test against measurement. So it makes Cu₂O unstable against CuO and Cu, though the real one is stable.", "r²SCAN+U can choose the wrong magnetic order, or give one to a crystal that really has none."], "caution": "The crystal's structure or ground state is in some doubt; see the notes after the results.", "values": {"band_gap_eV": 0.0, "gap_of_one_spin_eV": 2.58, "sizes_of_the_largest_moments_within_atomic_spheres_μB": {"Ni": 1.01, "O": 0.11}}, "structure": {"cell": {"a": 7.163}, "sites": [["Ca", "2a", 0, 0, 0], ["Cu", "6b", 0, 0.5, 0.5], ["Ni", "8c", 0.25, 0.25, 0.25], ["O", "24g", 0, 0.1738, 0.311]], "relaxed_in": "r²SCAN+U (U = 2.4 eV on Ni)", "starting_structure": "a calculated one from the Materials Project"}, "ground_state": {"method": "r²SCAN+U", "program": "dft", "energy_above_hull_meV_per_atom": 42, "band_gap_eV": 0.0, "magnetic_order": "ferromagnetic"}, "notes_on_the_results": {"notes": ["It is a half-metal in HSE06: the minority spin has a gap of 2.58 eV, with the Fermi level about 1.2 eV above the gap's lower edge.", "In r²SCAN+U it is a half-metal too.", "The remaining notes are on the crystal's structure and ground state.", "The crystal comes out as a metal with its U, which suits insulators: a U favours moments, and an order of charges or orbitals that would open a gap can be missed."]}, "run_times": {"this_property": ["HSE06 single point with band energies, 2 runs (20 atoms, 5×5×5 k-mesh, bands at 6 k-points, spin-polarised): 1.7 to 2.4 min each on 16 vCPUs (AMD EPYC).", "PBEsol+U single point, 6 runs (20 atoms, 3×3×3 k-mesh, spin-polarised): 6 to 45 s each on 4 vCPUs (AMD EPYC), summing to 1.9 min.", "PBEsol+U search for the lowest filling of the orbitals (20 atoms, 3×3×3 k-mesh, spin-polarised, light settings): 2.0 min on 4 vCPUs (AMD EPYC).", "Together these used 81 vCPU-minutes."]}}